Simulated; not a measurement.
{"formula": "Na3AcBi2Te6", "space_group": "C2/m", "property": "relaxed structure and formation energy", "method": {"name": "r²SCAN+rVV10", "program": "dft", "known_error": "On compounds with a large volume per atom in our tests, it missed measured formation enthalpies by 0.06 eV per atom and volumes by 1.7% on average."}, "notes": ["A learned potential took the relaxation's first steps, and DFT finished it. No distortion of lower symmetry was looked for, except any that an order of spins or orbitals brings, so the crystal may be unstable against one.", "The values with spin–orbit coupling rest on a further run, with no atom moved. All the others leave it out. In our tests on four compounds of Pb, formation energies lay 0.12 eV per atom below measured enthalpies on average without the coupling, and 0.03 below with it.", "The hull is built from a list of measured and predicted phases of these elements, in the same method. Most of those were relaxed by a learned potential and then loosely by DFT, which in a few left the potential's cell as it was.", "Without spin–orbit coupling, which lowers free atoms of Tl, Pb, Bi and Po, the cohesive energy is too high.", "A label such as Na1 counts that element's sites, in the structure's order.", "The formation energy is relative to bcc Na, rhombohedral Bi, fcc Ac and trigonal Te.", "Our list of phases has no other structure of this formula, so none was compared.", "Actinium has no stable isotope, so this crystal is radioactive.", "Without spin–orbit coupling, the gap in r²SCAN+rVV10 of a compound of Pb, Bi or Po can be far wider than the real one, as it is in PbTe and Bi₂Te₃.", "With spin–orbit coupling a gap in r²SCAN+rVV10 is usually too narrow, so it needn't be nearer the real one than the gap without."], "values": {"formation_energy_eV_per_atom": -0.971, "energy_above_hull_meV_per_atom": 8, "cohesive_energy_eV_per_atom": 3.25, "band_gap_eV": 2.13, "gap_is_direct": false, "least_direct_gap_eV": 2.24, "density_g_per_cm3": 6.08, "volume_Å3_per_atom": 33.66, "magnetic_order": "none", "formation_energy_with_spin_orbit_eV_per_atom": -0.925, "band_gap_with_spin_orbit_eV": 1.32, "least_direct_gap_with_spin_orbit_eV": 1.39, "dimensions_of_bonding": 3, "is_polar": false, "nearest_neighbours_Å": {"Bi–Te": 3.14, "Na–Te": 3.15, "Ac–Te": 3.31}, "neighbours": {"Na1": "6 Te (2 at 3.15 and 4 at 3.31 Å) [NaTe₆ octahedron]", "Na2": "6 Te (2 at 3.17, 2 at 3.28 and 2 at 3.31 Å) [NaTe₆ octahedron, angles 87 to 93°]", "Bi": "6 Te (2 at 3.14, 2 at 3.16 and 2 at 3.17 Å) [BiTe₆ octahedron, angles 88 to 94°]", "Ac": "6 Te at 3.31 Å [AcTe₆ octahedron]", "Te1": "3 Na (1 at 3.15 and 2 at 3.28 Å), 2 Bi at 3.17 Å and 1 Ac at 3.31 Å", "Te2": "2 Bi at 3.14 and 3.16 Å, 3 Na (1 at 3.17 and 2 at 3.31 Å) and 1 Ac at 3.31 Å"}, "lowest_mixture_of_other_formulas": [{"formula": "NaBiTe2", "space_group": "R-3m", "share_of_atoms": 0.667, "formation_energy_eV_per_atom": -0.643, "structure_is_from": "the Materials Project"}, {"formula": "NaAcTe2", "space_group": "R-3m", "share_of_atoms": 0.333, "formation_energy_eV_per_atom": -1.651, "structure_is_by_analogy": true}], "energy_above_that_mixture_meV_per_atom": 8}, "structure": {"cell": {"a": 7.882, "b": 13.666, "c": 7.95, "beta": 109.37}, "sites": [["Na", "2a", 0, 0, 0], ["Na", "4g", 0, 0.3355, 0], ["Bi", "4h", 0, 0.1676, 0.5], ["Ac", "2d", 0, 0.5, 0.5], ["Te", "4i", 0.2332, 0, 0.7462], ["Te", "8j", 0.2439, 0.175, 0.2556]], "relaxed_in": "r²SCAN+rVV10", "before_relaxation": {"source": "a calculated one from the Alexandria database", "space_group": "C2/m", "cell": {"a": 7.958, "b": 13.801, "c": 8.085, "beta": 109.2}, "sites": [["Na", "2a", 0, 0, 0], ["Na", "4g", 0, 0.3336, 0], ["Bi", "4h", 0, 0.1673, 0.5], ["Ac", "2d", 0, 0.5, 0.5], ["Te", "4i", 0.2326, 0, 0.7428], ["Te", "8j", 0.2458, 0.1746, 0.2598]]}}, "notes_on_the_results": {"notes": ["Through its 6 Te, each Na shares edges with 6 Na, 4 Bi and 2 Ac, and corners with 4 Bi and 2 Ac. Through its 6 Te, Bi shares edges with 6 Na, 3 Bi and 3 Ac, and corners with 6 Na. Through its 6 Te, Ac shares edges with 6 Na and 6 Bi, and corners with 6 Na.", "No moments survive from a start with parallel spins.", "The band gap is indirect, from the zone-boundary point k = (0, 1, 0) to a point near k = (0.17, 0.43, −0.16). The least direct gap lies at a point near k = (0.26, 0, 0.2). Here k is in the reciprocal axes of the conventional cell."]}, "run_times": {"relaxation_and_ground_state": ["The learned potential PET-MAD, first guess at the structure, which DFT may not use (12 atoms): 16 s on 4 vCPUs (AMD EPYC).", "r²SCAN+rVV10 single point, 2 runs (12 atoms, 3×3×3 k-mesh): 19 s and 3.0 min (spin-polarised) on 4 vCPUs.", "r²SCAN+rVV10 single point (12 atoms, 96 k-points): 25 s on 16 vCPUs (Intel Xeon).", "r²SCAN+rVV10 relaxation (12 atoms, 3×3×3 k-mesh, 5 steps): 58 s on 16 vCPUs (Intel Xeon).", "r²SCAN+rVV10 single point with band energies, 3 runs (12 atoms, 3×3×3 k-mesh): from 28 s (bands at 80 k-points) to 41 s (bands at 49 k-points) on 16 vCPUs (Intel Xeon), summing to 98 s.", "r²SCAN+rVV10 single point with band energies (12 atoms, 3×3×3 k-mesh, bands at 8 k-points): 80 s on 4 vCPUs (Intel Xeon).", "r²SCAN+rVV10+SOC single point with band energies, 2 runs (12 atoms, 3×3×3 k-mesh): 91 s (bands at 13 k-points) and 19 min (with a search for the band edges over many further k-points) on 16 vCPUs (Intel Xeon).", "Together these used 6.6 vCPU-hours."]}}